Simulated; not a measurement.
{"property": "core-level binding energies and their shifts (XPS)", "surface": "bare InP(110)", "species": "What this step leaves on the surface.", "step": "Dissociative adsorption, on bare InP(110): Ti(NMe₂)₄ dissociates at its bond to NMe₂", "equation": "Ti(NMe₂)₄ → Ti(NMe₂)₃* + NMe₂*", "notation": "A star marks what is bound to the surface. NMe₂ is dimethylamido.", "molecules": ["Ti(NMe₂)₄, tetrakis(dimethylamido)titanium (TDMAT)"], "structure_from": "r²SCAN+rVV10 in our DFT code relaxed it, after a search with a learned potential. In that functional the step's energy is -1.16 eV, where a negative one is downhill. That doesn't show that the step occurs, and the product may have lower forms.", "series": ["Core levels after a step on several surfaces: Ti(NMe₂)₄ dissociates at its bond to NMe₂, changing the surface", "Core levels after a step on bare InP(110): M(NMe₂)₄ dissociates at its bond to NMe₂, changing the central atom M", "Core levels after a step on bare InP(110): TiL₄ dissociates at its bond to L, changing the ligand L"], "slab": "The slab was cut from the bulk crystal, with 5 atomic layers and a bare, relaxed back. The lowest 2 are held. Here its cell has 30 In, 30 P, Ti, 8 C, 4 N and 24 H in all, on 1.47 nm², which makes 0.68 of the added species per nm².", "definition": "A binding energy is the energy that takes one electron out of that atom's core shell, with the other electrons relaxed and the nuclei held, as in the main line of an X-ray photoelectron spectrum (XPS). It counts from the clean face's vacuum level, with the substrate's own lines held where they are on the clean face, as spectra are aligned in practice. A measured spectrum counts from the sample's Fermi level, and so lies several eV lower, so it's the distances between the lines here, the substrate's included, that compare with one. A shift is this line less the other, so that a positive one is a higher binding energy. Its initial-state part is the change in the depth of the shell's Kohn–Sham level without a hole, and its final-state part is the rest, which is negative where the hole is better screened. Satellites, multiplets and vibrations are left out.", "method": "Plane-wave PAW DFT in VASP 6.6.1, in r²SCAN, HSE06 and PBEsol, all on that one structure, with a cutoff of 450 eV, real-space projectors, Gaussian smearing of 0.05 eV, a shifted 2×2 mesh, and the Coulomb kernel cut off across the vacuum. The PAW files are In_d, P_GW, Ti_sv, C, N_GW and H. Each energy is the difference of two self-consistent total energies, with and without the hole (ΔSCF). The hole is spherical and has no spin, and the rest of the core is frozen. The runs have no spin. The electron leaves the slab. Our own classical correction turns the thin slab, with a hole in every cell, into a thick solid with one hole. It treats the hole as a charge in a layered dielectric (after Komsa and Pasquarello, Phys. Rev. Lett. 110, 095505, 2013), whose permittivity is the slab's own answer to a field in r²SCAN. With a hole the bands' fillings are held, with few or no empty bands, so VASP's warnings of too few bands and of their order are expected. The energy is minimised until a step gains under 3 meV, or for at most 16 steps (twice, if those still gain over 30), in PBEsol from the ground state's orbitals, and then in each other functional from the last one's. That aims at the state which grows out of the ground state, though where the hole pulls an empty level down, electrons can drift into it. HSE06 took one point of that mesh, plus r²SCAN's change from there to the whole mesh. Charges are Bader's, from critic2, and count the hole's own. They're only a rough guide to a shift, since a hole makes its atom's basin swell, and the border between two atoms of one element moves easily. So a species' gain of Bader electrons overstates what the hole draws from the slab, most of all where its atom is bonded to the surface. A bond here is a distance within about 0.4 Å of the sum of two covalent radii.", "scale": "The calculation gives only differences, so each functional is made to match one measured line of each element, which no shift depends on: Ti 2p3/2 at 453.8 eV from the Fermi level in titanium (as given by the X-Ray Data Booklet), with HSE06 made to match r²SCAN on TiCl4 gas instead; N 1s at 405.52 eV in NH3 gas (as given by Jana and Herbert, 2023); C 1s at 290.84 eV in CH4 gas (as given by Wang and Chong, 2025); In 3d5/2 at 443.9 eV from the Fermi level in indium (as given by the X-Ray Data Booklet), with HSE06 made to match r²SCAN on InMe3 gas instead; P 2p3/2 at 137.04 eV in PH3 gas (our estimate from the 136.87 eV of Perry et al., 1974, on a later calibration). ", "known_errors": "Our lab check was on bare and ended faces of Si, Ge, diamond and SiC, small organic molecules on Si and Ge, and bare III–V faces. r²SCAN missed 31 measured shifts between two lines of one element in one sample by 0.12 eV on average, or 25% of their mean size (HSE06 by 0.12 eV and PBEsol by 0.14 eV), and by 0.6 at most, and had the right sign in 24 of the 25 of 0.2 eV or more. It missed 6 distances between lines of unlike elements by 0.17 eV on average, or 0.06% (HSE06 by 0.16 eV and PBEsol by 0.24 eV), and by 0.3 at most. In a change of those from one species or surface to another it missed by 0.23 eV, or 25% of the changes' mean size. That met our own marks. It had no case like this one, with such a species on this sort of substrate, so these values' errors may be larger. A transition metal's own line in a compound is less sure: r²SCAN missed 6 measured shifts of Ti, Cr, Fe and Co between gases by 0.45 eV on average, or 18% (HSE06 by 0.30 eV). The scale of Ti and In is set in a metallic crystal, and carries over to other materials less well. On such scales r²SCAN's binding energies of gases were off from measurements by -0.1 to +0.1 eV for Sn, -1.2 to -0.3 eV for Ti, -1.1 to -0.3 eV for Cr, +0.3 to +0.4 eV for Fe and +0.2 to +0.9 eV for Co (at most 0.3%), and no other element was tested. A distance between such a line and another element's has that error too, and shifts between like compounds should be surer. On the molecules by which we chose the PAW files, r²SCAN's shifts differed on average from those of all-electron PySCF, whose whole core relaxes, by 0.09 eV for Ti (3%; 3 molecules; 0.10 eV in the final-state part alone), 0.04 eV for N (1%; 8 molecules; 0.02 eV in the final-state part alone), 0.05 eV for C (1%; 10 molecules; 0.03 eV in the final-state part alone), 0.04 eV for In (2%; 3 molecules; 0.08 eV in the final-state part alone) and 0.25 eV for P (7%; 6 molecules; 0.10 eV in the final-state part alone). In tests on a few insulators and semiconductors, a line moved by 0.03 eV on average and 0.16 at most with the holes twice as far apart, at the same coverage (21 holes, in PBEsol); by 0.03 eV on average and 0.10 at most with a thicker slab (9 holes, in PBEsol); by 0.01 eV on average and 0.08 at most with a finer k-mesh (15 holes, in PBEsol); by 0.03 eV on average and 0.13 at most with a cutoff of 600 eV and exact projectors (9 holes, in r²SCAN). Between our thin slabs of one compound, the distance of the substrate's own lines from each other varies by up to about 0.4 eV (0.7 in SrTiO₃). No shift of a surface species from a free molecule was checked against measurements, and such a one also has the error of the face's vacuum level. The lines are for this coverage, and include the field of the species in the other cells. In three PBEsol tests outside metals, a quarter of the coverage moved a line by 0.14 to 0.37 eV, or 14 to 27% of the species' change to the vacuum level. A line also depends on its structure: bonds 0.02 Å shorter moved one molecule's Hf 4f by 0.22 eV.", "substrate": {"about": "Its own lines are of a hole on one atom near the clean slab's middle, which is only 4 Å under its outermost atoms, moved by their initial-state shifts to the mean of that element's atoms there.", "binding_energy_eV": {"In 3d5/2": {"r²SCAN": 449.21, "HSE06": 449.18, "PBEsol": 449.12}, "P 2p3/2": {"r²SCAN": 133.32, "HSE06": 133.34, "PBEsol": 133.51}}, "electronic_permittivity_in_the_slab's_middle_in_r²SCAN": 10.1, "change_of_the_vacuum_level_from_the_clean_face's_in_r²SCAN_eV": -1.1}, "lines": [{"line": "Ti 2p3/2", "atom": "Ti1", "which_is": "Ti in C6H18N3Ti, bonded to 3 N, and to P of the surface", "atoms_like_it_with_itself": 1, "bond_lengths_ang": {"N": [1.86, 1.87, 2.09], "surface P": [2.49]}, "height_over_the_clean_face's_outermost_heavy_atom_ang": 1.7, "doubt": "Its energy was slow to settle, probably as electrons drifted into a level that the hole pulls down. So every functional's value may include some or all of that transfer, and a measured line may be split, or lie higher. ", "binding_energy_eV": {"r²SCAN": 460.8, "HSE06": 460.8, "PBEsol": 460.52}, "shifts": [{"from": "free Ti(NMe2)4's Ti bonded to 4 N", "eV": {"r²SCAN": 0.23, "HSE06": 0.24, "PBEsol": 0.21}, "initial-state_part_in_r²SCAN_eV": 2.21, "final-state_part_in_r²SCAN_eV": -1.98}], "in_r²SCAN": {"bader_charge_without_and_with_the_hole_e": [1.91, 1.57], "species'_gain_of_bader_electrons_with_the_hole": 0.63, "correction_for_the_hole's_images_already_included_eV": 2.28}}, {"line": "N 1s", "atom": "N2", "which_is": "N in C6H18N3Ti, bonded to 2 C and Ti, and to In of the surface", "atoms_like_it_with_itself": 1, "bond_lengths_ang": {"C": [1.48, 1.48], "Ti": [2.09], "surface In": [2.42]}, "height_over_the_clean_face's_outermost_heavy_atom_ang": 1.7, "binding_energy_eV": {"r²SCAN": 403.46, "HSE06": 403.51, "PBEsol": 403.56}, "shifts": [{"from": "free Ti(NMe2)4's N bonded to 2 C and Ti", "eV": {"r²SCAN": 0.62, "HSE06": 0.62, "PBEsol": 0.57}, "initial-state_part_in_r²SCAN_eV": 2.27, "final-state_part_in_r²SCAN_eV": -1.65}], "in_r²SCAN": {"bader_charge_without_and_with_the_hole_e": [-1.25, -1.2], "species'_gain_of_bader_electrons_with_the_hole": 0.3, "correction_for_the_hole's_images_already_included_eV": 2.37}}, {"line": "C 1s", "atom": "C3", "which_is": "C in C6H18N3Ti, bonded to 3 H and N", "atoms_like_it_with_itself": 6, "bond_lengths_ang": {"H": [1.09, 1.1, 1.1], "N": [1.48]}, "height_over_the_clean_face's_outermost_heavy_atom_ang": 2.6, "binding_energy_eV": {"r²SCAN": 290.72, "HSE06": 290.71, "PBEsol": 290.64}, "shifts": [{"from": "free Ti(NMe2)4's C bonded to 3 H and N (the mean of 8 such atoms, at 290.83 eV in r²SCAN, which lie from 290.77 to 290.88)", "eV": {"r²SCAN": -0.11, "HSE06": -0.14, "PBEsol": -0.16}, "initial-state_part_in_r²SCAN_eV": 1.37, "final-state_part_in_r²SCAN_eV": -1.48}], "in_r²SCAN": {"bader_charge_without_and_with_the_hole_e": [0.29, -0.79], "species'_gain_of_bader_electrons_with_the_hole": 0.22, "range_of_the_like_atoms'_initial-state_shifts_from_this_one_eV": [-0.19, 0.41], "correction_for_the_hole's_images_already_included_eV": 2.47}}, {"line": "N 1s", "atom": "N4", "which_is": "N in C2H6N, bonded to 2 C, and to In of the surface", "atoms_like_it_with_itself": 1, "bond_lengths_ang": {"C": [1.44, 1.45], "surface In": [2.09]}, "height_over_the_clean_face's_outermost_heavy_atom_ang": 1.8, "binding_energy_eV": {"r²SCAN": 401.83, "HSE06": 401.77, "PBEsol": 402.03}, "shifts": [{"from": "free Ti(NMe2)4's N bonded to 2 C and Ti", "eV": {"r²SCAN": -1.0, "HSE06": -1.12, "PBEsol": -0.97}, "initial-state_part_in_r²SCAN_eV": 0.46, "final-state_part_in_r²SCAN_eV": -1.46}], "in_r²SCAN": {"bader_charge_without_and_with_the_hole_e": [-1.24, -1.19], "species'_gain_of_bader_electrons_with_the_hole": 0.32, "correction_for_the_hole's_images_already_included_eV": 2.37}}, {"line": "N 1s", "atom": "N5", "which_is": "N in C6H18N3Ti, bonded to 2 C and Ti", "atoms_like_it_with_itself": 2, "bond_lengths_ang": {"C": [1.45, 1.45], "Ti": [1.87]}, "height_over_the_clean_face's_outermost_heavy_atom_ang": 2.9, "binding_energy_eV": {"r²SCAN": 403.44, "HSE06": 403.44, "PBEsol": 403.57}, "shifts": [{"from": "free Ti(NMe2)4's N bonded to 2 C and Ti", "eV": {"r²SCAN": 0.61, "HSE06": 0.55, "PBEsol": 0.57}, "initial-state_part_in_r²SCAN_eV": 2.03, "final-state_part_in_r²SCAN_eV": -1.42}], "in_r²SCAN": {"bader_charge_without_and_with_the_hole_e": [-1.22, -1.17], "species'_gain_of_bader_electrons_with_the_hole": 0.31, "correction_for_the_hole's_images_already_included_eV": 2.5}}, {"line": "C 1s", "atom": "C6", "which_is": "C in C2H6N, bonded to 3 H and N", "atoms_like_it_with_itself": 2, "bond_lengths_ang": {"H": [1.09, 1.1, 1.1], "N": [1.44]}, "height_over_the_clean_face's_outermost_heavy_atom_ang": 2.1, "binding_energy_eV": {"r²SCAN": 289.7, "HSE06": 289.66, "PBEsol": 289.69}, "shifts": [{"from": "free Ti(NMe2)4's C bonded to 3 H and N (the mean of 8 such atoms, at 290.83 eV in r²SCAN, which lie from 290.77 to 290.88)", "eV": {"r²SCAN": -1.12, "HSE06": -1.19, "PBEsol": -1.11}, "initial-state_part_in_r²SCAN_eV": 0.31, "final-state_part_in_r²SCAN_eV": -1.43}], "in_r²SCAN": {"bader_charge_without_and_with_the_hole_e": [0.43, -0.75], "species'_gain_of_bader_electrons_with_the_hole": 0.2, "correction_for_the_hole's_images_already_included_eV": 2.42}}, {"line": "In 3d5/2", "atom": "In7", "which_is": "surface In bonded to 3 P, and to N of the species", "atoms_like_it_with_itself": 1, "bond_lengths_ang": {"P": [2.54, 2.61, 2.67], "species N": [2.09]}, "height_over_the_clean_face's_outermost_heavy_atom_ang": -0.1, "binding_energy_eV": {"r²SCAN": 448.92, "HSE06": 448.91, "PBEsol": 448.85}, "shifts": [{"from": "the substrate's own line", "eV": {"r²SCAN": -0.29, "HSE06": -0.27, "PBEsol": -0.27}, "initial-state_part_in_r²SCAN_eV": -0.54, "final-state_part_in_r²SCAN_eV": 0.25}], "in_r²SCAN": {"bader_charge_without_and_with_the_hole_e": [1.12, 1.3], "correction_for_the_hole's_images_already_included_eV": 2.2}}, {"line": "In 3d5/2", "atom": "In8", "which_is": "surface In bonded to 3 P, and to N of the species", "atoms_like_it_with_itself": 1, "bond_lengths_ang": {"P": [2.53, 2.53, 2.57], "species N": [2.42]}, "height_over_the_clean_face's_outermost_heavy_atom_ang": -0.4, "binding_energy_eV": {"r²SCAN": 449.19, "HSE06": 449.17, "PBEsol": 449.08}, "shifts": [{"from": "the substrate's own line", "eV": {"r²SCAN": -0.03, "HSE06": -0.01, "PBEsol": -0.04}, "initial-state_part_in_r²SCAN_eV": -0.19, "final-state_part_in_r²SCAN_eV": 0.16}], "in_r²SCAN": {"bader_charge_without_and_with_the_hole_e": [0.98, 1.13], "correction_for_the_hole's_images_already_included_eV": 2.15}}, {"line": "P 2p3/2", "atom": "P9", "which_is": "surface P bonded to 3 In, and to Ti of the species", "atoms_like_it_with_itself": 1, "bond_lengths_ang": {"In": [2.52, 2.57, 2.67], "species Ti": [2.49]}, "height_over_the_clean_face's_outermost_heavy_atom_ang": -0.2, "binding_energy_eV": {"r²SCAN": 133.38, "HSE06": 133.41, "PBEsol": 133.55}, "shifts": [{"from": "the substrate's own line", "eV": {"r²SCAN": 0.06, "HSE06": 0.07, "PBEsol": 0.05}, "initial-state_part_in_r²SCAN_eV": -0.11, "final-state_part_in_r²SCAN_eV": 0.17}], "in_r²SCAN": {"bader_charge_without_and_with_the_hole_e": [-1.06, -1.02], "correction_for_the_hole's_images_already_included_eV": 2.19}}], "agreement_of_the_functionals": {"shifts_whose_sign_they_agree_on": 7, "shifts_whose_sign_they_disagree_on": 0, "other_shifts_within_0.1_eV_of_zero_in_one_or_more": 2, "their_mean_span": "0.06 eV, or 13% of the shifts' mean size"}, "clean_face's_top_atoms'_binding_energies_in_r²SCAN_eV": ["P bonded to 3 In, 0.0 Å deep: 133.15", "In bonded to 3 P, 0.7 Å deep: 449.51"], "structure": {"about": "In Å, with z along the outward normal. The atoms with lines are numbered, and the rest of the species and the slab's nearest atoms follow.", "cell_ang": [[12.486, 0.0, 0.0], [0.0, 11.772, 0.0], [0.0, 0.0, 24.0]], "atoms": ["Ti1 0.00 0.00 0.00", "N2 -0.97 1.85 -0.06", "C3 -0.43 2.82 0.91", "N4 3.04 -3.44 0.11", "N5 -0.79 -1.21 1.19", "C6 2.10 -4.49 0.43", "In7 3.15 -2.67 -1.83", "In8 -1.06 3.15 -2.10", "P9 0.86 -1.30 -1.94", "C -1.04 -2.63 1.12", "C -1.18 -0.66 2.48", "H -0.57 -3.15 1.96", "H -2.11 -2.85 1.13", "H -0.61 -3.05 0.20", "H -2.26 -0.75 2.64", "H -0.92 0.40 2.55", "H -0.67 -1.19 3.29", "C 4.27 -3.61 0.85", "H 1.80 -4.44 1.49", "H 1.20 -4.41 -0.18", "H 2.51 -5.50 0.25", "H 4.98 -2.81 0.62", "H 4.76 -4.58 0.66", "H 4.07 -3.56 1.94", "C -2.41 1.66 0.27", "H -2.89 1.00 -0.45", "H -2.92 2.63 0.27", "H -2.54 1.24 1.27", "H 0.62 3.04 0.70", "H -0.98 3.77 0.85", "H -0.52 2.46 1.94", "C 2.45 1.21 0.04", "N 1.64 0.30 0.82", "C 2.36 -0.34 1.89", "H 1.87 1.62 -0.80", "H 2.80 2.06 0.64", "H 3.33 0.70 -0.39", "H 1.71 -1.03 2.43", "H 3.20 -0.93 1.48", "H 2.77 0.40 2.59", "In -1.26 -2.53 -2.51", "P -1.16 1.54 -4.05", "P 0.97 4.62 -1.77", "P 5.15 -1.11 -1.72", "In 0.93 0.11 -4.09", "P -3.14 4.60 -1.71", "P 3.01 -4.25 -3.91", "P -3.24 -1.25 -1.77", "In 3.08 3.47 -2.42", "P 3.03 1.54 -4.05", "P 5.15 4.69 -1.72"]}, "run_times": ["the ground state of a slab in VASP, in PBEsol and then r²SCAN, with its answer to a field (97 atoms): 1,566 s on 16 vCPUs (AMD EPYC).", "the ground state of a slab in VASP, in PBEsol and then r²SCAN and then HSE06 (97 atoms): 2,358 s on 16 vCPUs (AMD EPYC).", "a core hole of a slab in VASP, in PBEsol and then r²SCAN, 9 runs (97 atoms): 503 to 880 s each on 16 vCPUs (AMD EPYC, Intel Xeon).", "a core hole of a slab in VASP, in PBEsol and then r²SCAN and then HSE06, 9 runs (97 atoms): 1,296 to 2,021 s each on 16 vCPUs (AMD EPYC, Intel Xeon).", "a core hole of a slab in VASP, in r²SCAN (97 atoms): 769 s on 16 vCPUs (AMD EPYC).", "a core hole of a slab in VASP, in r²SCAN and then HSE06 (97 atoms): 1,756 s on 16 vCPUs (AMD EPYC)."]}